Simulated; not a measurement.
{"material": "CuZn(110) on TiSi₂(111) (C49 structure)", "family": "metal films on silicides and a germanide", "design": {"metal": "CuZn(110)", "substrate": "C49-TiSi2(111)"}, "interface": "CuZn(110) on TiSi₂(111) (C49 structure)", "metal_structure": "caesium chloride", "model": "A clean film on a clean face, at 0 K. It is strained to a common cell with at least six of its atoms to a layer, and never to a smaller one or a multiple of that, even where the two lattices match, so it usually meets the face at many different sites. The work of adhesion is the work to part them, or twice the metal's surface energy if that is less. The contact angle follows from it by the Young–Dupré equation.", "method": "r²SCAN+rVV10 with PAW at 450 eV, in the DFT code. The learned potential PET-MAD searched for the face's reconstruction and the film's placing, and DFT relaxed the lowest that it found, with the ceramic's lower half held and the film's outer layers rigid. There is no dipole correction. Each material's crystal and surface energy, and an insulator's band edges, were calculated once beforehand, and aren't among this design's timed runs.", "check_against_measurements": {"summary": "No measurement of wetting was found for these crystals, so the values are unchecked. On insulating oxides and halides, the same method's changes were 0.73 J/m² off, against 0.84 for predicting none.", "properties": {}}, "warnings": ["The film is perfectly ordered, and none of its elements is let gather at a face. Its contact angle is only formal."], "work_of_adhesion_J_per_m2": 2.17, "work_to_part_J_per_m2": 2.17, "work_to_part_before_sides_relax_J_per_m2": 2.5, "work_to_part_by_PET_MAD_J_per_m2": 1.83, "given_back_as_sides_relax_J_per_m2": {"film": 0.23, "ceramic": 0.1}, "contact_angle_degrees": 70, "metal_surface_energy_J_per_m2": 1.61, "ceramic_surface_energy_mean_of_both_faces_J_per_m2": 1.95, "first_layer_above_highest_ceramic_atom_angstrom": 1.83, "first_layer_to_nearest_ceramic_atom": {"Cu–Si": {"least_angstrom": 2.33, "mean_angstrom": 2.51, "film_atoms": 9, "film_atoms_near_the_least": 8, "near_means_within_angstrom": 0.35}, "Cu–Ti": {"least_angstrom": 2.9, "mean_angstrom": 3.3, "film_atoms": 9, "film_atoms_near_the_least": 6, "near_means_within_angstrom": 0.35}, "Zn–Si": {"least_angstrom": 2.48, "mean_angstrom": 2.58, "film_atoms": 9, "film_atoms_near_the_least": 9, "near_means_within_angstrom": 0.35}, "Zn–Ti": {"least_angstrom": 2.87, "mean_angstrom": 3.47, "film_atoms": 9, "film_atoms_near_the_least": 4, "near_means_within_angstrom": 0.35}}, "in_the_top_angstrom_of_a_cell_of_the_bare_face": "3 Si and 1 Ti", "area_angstrom2": 102.9, "film_principal_strains": [0.0136, -0.0554], "angle_as_laid_between_film_shortest_in_plane_bond_and_face_shortest_repeat_degrees": 0.0, "k_mesh": [5, 2, 1], "crystals": ["TiSi₂ is indexed in Cmcm, with a = 3.521 Å, b = 13.469 Å, c = 3.562 Å, as DFT relaxed it. It started from the Materials Project's entry mp-1077503, which PET-MAD relaxed first.", "CuZn is indexed in Pm-3m, with a = 2.906 Å, as DFT relaxed it. It started from the Crystallography Open Database's entry 9008814, which PET-MAD relaxed first."], "structure_relaxed_by_PET_MAD": {"cell_angstrom": [[0.891, 4.929, 0.0], [-19.992, 4.929, 0.0], [0.0, 0.0, 28.311]], "elements": ["Si", "Si", "Si", "Ti", "Ti", "Ti", "Ti", "Ti", "Ti", "Si", "Si", "Si", "Si", "Si", "Si", "Si", "Si", "Si", "Si", "Si", "Si", "Ti", "Ti", "Ti", "Ti", "Ti", "Ti", "Si", "Si", "Si", "Si", "Si", "Si", "Si", "Si", "Si", "Si", "Si", "Si", "Ti", "Ti", "Ti", "Ti", "Ti", "Ti", "Si", "Si", "Si", "Si", "Si", "Si", "Si", "Si", "Si", "Si", "Si", "Si", "Ti", "Ti", "Ti", "Ti", "Ti", "Ti", "Si", "Si", "Si", "Si", "Si", "Si", "Si", "Si", "Si", "Zn", "Zn", "Zn", "Zn", "Zn", "Zn", "Zn", "Zn", "Zn", "Cu", "Cu", "Cu", "Cu", "Cu", "Cu", "Cu", "Cu", "Cu", "Zn", "Zn", "Zn", "Zn", "Zn", "Zn", "Zn", "Zn", "Zn", "Cu", "Cu", "Cu", "Cu", "Cu", "Cu", "Cu", "Cu", "Cu", "Zn", "Zn", "Zn", "Zn", "Zn", "Zn", "Zn", "Zn", "Zn", "Cu", "Cu", "Cu", "Cu", "Cu", "Cu", "Cu", "Cu", "Cu", "Zn", "Zn", "Zn", "Zn", "Zn", "Zn", "Zn", "Zn", "Zn", "Cu", "Cu", "Cu", "Cu", "Cu", "Cu", "Cu", "Cu", "Cu"], "positions_angstrom": [[-6.299, 2.991, 5.5], [-12.369, 7.92, 5.5], [-19.33, 7.92, 5.5], [-0.333, 0.614, 5.846], [-6.404, 5.543, 5.846], [-13.364, 5.543, 5.846], [-3.916, 3.774, 6.572], [-10.877, 3.774, 6.572], [-16.947, 8.703, 6.572], [-4.792, 1.391, 6.356], [-10.863, 6.321, 6.356], [-17.823, 6.321, 6.356], [-1.493, 4.621, 7.154], [-8.454, 4.621, 7.154], [-15.415, 4.621, 7.154], [-1.939, 2.167, 7.19], [-8.01, 7.096, 7.19], [-14.97, 7.096, 7.19], [-5.417, 5.363, 8.098], [-12.378, 5.363, 8.098], [-19.339, 5.363, 8.098], [0.478, 2.98, 8.179], [-6.482, 2.98, 8.179], [-12.553, 7.91, 8.179], [-3.852, 1.244, 8.912], [-9.922, 6.174, 8.912], [-16.883, 6.174, 8.912], [-3.904, 3.794, 9.05], [-10.864, 3.794, 9.05], [-16.935, 8.723, 9.05], [-1.472, 2.079, 9.744], [-8.432, 2.079, 9.744], [-14.502, 7.008, 9.744], [-1.036, 4.545, 9.746], [-7.997, 4.545, 9.746], [-14.958, 4.545, 9.746], [-5.501, 2.822, 10.551], [-11.588, 7.752, 10.504], [-18.53, 7.74, 10.526], [-5.633, 5.386, 10.682], [-12.582, 5.387, 10.659], [-19.527, 5.378, 10.687], [-2.944, 3.6, 11.411], [-9.937, 3.612, 11.385], [-15.965, 8.543, 11.396], [-4.04, 1.232, 11.549], [-10.119, 6.164, 11.476], [-17.026, 6.169, 11.505], [-0.581, 4.448, 12.214], [-7.606, 4.477, 12.165], [-14.51, 4.464, 12.174], [-1.036, 1.993, 12.217], [-8.056, 2.007, 12.19], [-14.064, 6.939, 12.184], [-4.732, 5.264, 13.241], [-11.622, 5.235, 13.235], [-18.454, 5.198, 13.239], [-5.69, 2.87, 13.118], [-11.668, 7.791, 13.005], [-18.574, 7.766, 13.046], [-2.933, 1.042, 13.837], [-9.097, 5.997, 13.756], [-15.903, 6.004, 13.813], [-3.287, 3.627, 14.087], [-10.088, 3.618, 14.2], [-16.003, 8.524, 14.179], [-0.44, 1.883, 14.606], [-6.714, 6.798, 14.594], [-13.494, 6.908, 14.571], [0.078, 4.427, 14.6], [-7.281, 4.344, 14.549], [-13.826, 4.514, 14.531], [-2.095, 1.205, 16.606], [0.634, 2.925, 16.615], [-3.552, 5.128, 16.403], [-8.494, 3.201, 16.635], [-5.927, 4.14, 16.632], [-10.124, 7.214, 16.234], [-15.406, 4.811, 16.481], [-12.706, 5.672, 16.622], [-16.94, 8.805, 16.509], [-1.727, 3.586, 15.846], [0.259, 0.476, 16.543], [-4.09, 2.605, 16.081], [-7.972, 5.683, 16.429], [-6.419, 1.68, 16.648], [-10.374, 4.781, 16.328], [-14.977, 7.256, 16.403], [-13.372, 3.232, 16.467], [-17.357, 6.349, 16.398], [-2.65, 3.333, 18.396], [-0.176, 4.404, 18.591], [-5.092, 2.323, 18.586], [-9.293, 4.938, 18.61], [-6.835, 6.04, 18.674], [-11.799, 3.912, 18.462], [-15.996, 6.472, 18.606], [-13.489, 7.512, 18.637], [-18.468, 5.462, 18.645], [-0.602, 1.91, 18.614], [-18.035, 7.914, 18.662], [-3.133, 0.85, 18.755], [-7.22, 3.551, 18.717], [-4.687, 4.796, 18.658], [-9.79, 2.474, 18.621], [-13.968, 5.041, 18.667], [-11.287, 6.387, 18.483], [-16.414, 3.968, 18.638], [-1.916, 1.543, 20.756], [0.602, 2.638, 20.756], [-3.544, 5.377, 20.756], [-8.58, 3.186, 20.756], [-6.062, 4.282, 20.756], [-10.208, 7.02, 20.756], [-15.244, 4.829, 20.756], [-12.726, 5.925, 20.756], [-16.872, 8.663, 20.756], [-1.471, 4.008, 20.756], [0.156, 0.174, 20.756], [-3.989, 2.912, 20.756], [-8.135, 5.651, 20.756], [-6.507, 1.817, 20.756], [-10.653, 4.556, 20.756], [-14.799, 7.294, 20.756], [-13.171, 3.46, 20.756], [-17.317, 6.198, 20.756], [-2.73, 3.46, 22.81], [-0.212, 4.555, 22.81], [-5.248, 2.365, 22.81], [-9.394, 5.103, 22.81], [-6.876, 6.198, 22.81], [-11.912, 4.008, 22.81], [-16.058, 6.746, 22.81], [-13.54, 7.842, 22.81], [-18.576, 5.651, 22.81], [-0.657, 2.091, 22.811], [-18.131, 8.116, 22.811], [-3.176, 0.996, 22.811], [-7.321, 3.734, 22.811], [-4.803, 4.829, 22.811], [-9.839, 2.639, 22.811], [-13.985, 5.377, 22.811], [-11.467, 6.472, 22.811], [-16.503, 4.282, 22.811]]}, "structure_relaxed_by_DFT": {"cell_angstrom": [[0.891, 4.929, 0.0], [-19.992, 4.929, 0.0], [0.0, 0.0, 28.311]], "elements": ["Si", "Si", "Si", "Ti", "Ti", "Ti", "Ti", "Ti", "Ti", "Si", "Si", "Si", "Si", "Si", "Si", "Si", "Si", "Si", "Si", "Si", "Si", "Ti", "Ti", "Ti", "Ti", "Ti", "Ti", "Si", "Si", "Si", "Si", "Si", "Si", "Si", "Si", "Si", "Si", "Si", "Si", "Ti", "Ti", "Ti", "Ti", "Ti", "Ti", "Si", "Si", "Si", "Si", "Si", "Si", "Si", "Si", "Si", "Si", "Si", "Si", "Ti", "Ti", "Ti", "Ti", "Ti", "Ti", "Si", "Si", "Si", "Si", "Si", "Si", "Si", "Si", "Si", "Zn", "Zn", "Zn", "Zn", "Zn", "Zn", "Zn", "Zn", "Zn", "Cu", "Cu", "Cu", "Cu", "Cu", "Cu", "Cu", "Cu", "Cu", "Zn", "Zn", "Zn", "Zn", "Zn", "Zn", "Zn", "Zn", "Zn", "Cu", "Cu", "Cu", "Cu", "Cu", "Cu", "Cu", "Cu", "Cu", "Zn", "Zn", "Zn", "Zn", "Zn", "Zn", "Zn", "Zn", "Zn", "Cu", "Cu", "Cu", "Cu", "Cu", "Cu", "Cu", "Cu", "Cu", "Zn", "Zn", "Zn", "Zn", "Zn", "Zn", "Zn", "Zn", "Zn", "Cu", "Cu", "Cu", "Cu", "Cu", "Cu", "Cu", "Cu", "Cu"], "positions_angstrom": [[-6.299, 2.991, 5.5], [-12.369, 7.92, 5.5], [-19.33, 7.92, 5.5], [-0.333, 0.614, 5.846], [-6.404, 5.543, 5.846], [-13.364, 5.543, 5.846], [-3.916, 3.774, 6.572], [-10.877, 3.774, 6.572], [-16.947, 8.703, 6.572], [-4.792, 1.391, 6.356], [-10.863, 6.321, 6.356], [-17.823, 6.321, 6.356], [-1.493, 4.621, 7.154], [-8.454, 4.621, 7.154], [-15.415, 4.621, 7.154], [-1.939, 2.167, 7.19], [-8.01, 7.096, 7.19], [-14.97, 7.096, 7.19], [-5.417, 5.363, 8.098], [-12.378, 5.363, 8.098], [-19.339, 5.363, 8.098], [0.478, 2.98, 8.179], [-6.482, 2.98, 8.179], [-12.553, 7.91, 8.179], [-3.852, 1.244, 8.912], [-9.922, 6.174, 8.912], [-16.883, 6.174, 8.912], [-3.904, 3.794, 9.05], [-10.864, 3.794, 9.05], [-16.935, 8.723, 9.05], [-1.472, 2.079, 9.744], [-8.432, 2.079, 9.744], [-14.502, 7.008, 9.744], [-1.036, 4.545, 9.746], [-7.997, 4.545, 9.746], [-14.958, 4.545, 9.746], [-5.481, 2.809, 10.565], [-11.568, 7.738, 10.51], [-18.508, 7.732, 10.533], [-5.624, 5.371, 10.682], [-12.572, 5.371, 10.654], [-19.518, 5.368, 10.683], [-2.952, 3.594, 11.424], [-9.945, 3.603, 11.392], [-15.965, 8.541, 11.409], [-4.036, 1.219, 11.569], [-10.098, 6.153, 11.486], [-17.01, 6.166, 11.518], [-0.574, 4.445, 12.216], [-7.593, 4.454, 12.168], [-14.496, 4.456, 12.18], [-1.028, 1.988, 12.22], [-8.056, 1.987, 12.194], [-14.047, 6.928, 12.188], [-4.718, 5.245, 13.24], [-11.59, 5.218, 13.207], [-18.455, 5.208, 13.227], [-5.678, 2.843, 13.158], [-11.653, 7.773, 13.027], [-18.565, 7.762, 13.06], [-2.923, 1.024, 13.864], [-9.099, 5.96, 13.779], [-15.895, 5.999, 13.84], [-3.278, 3.628, 14.103], [-10.088, 3.591, 14.196], [-16.026, 8.544, 14.151], [-0.414, 1.845, 14.616], [-6.712, 6.738, 14.609], [-13.489, 6.897, 14.597], [0.091, 4.399, 14.613], [-7.313, 4.279, 14.566], [-13.786, 4.517, 14.543], [-2.061, 1.204, 16.601], [0.636, 2.854, 16.619], [-3.512, 5.128, 16.421], [-8.466, 3.174, 16.637], [-5.905, 4.144, 16.628], [-10.115, 7.159, 16.257], [-15.386, 4.77, 16.465], [-12.662, 5.669, 16.629], [-16.932, 8.732, 16.49], [-1.703, 3.58, 15.847], [0.271, 0.408, 16.56], [-4.064, 2.61, 16.092], [-7.975, 5.663, 16.436], [-6.389, 1.676, 16.633], [-10.375, 4.72, 16.335], [-14.954, 7.213, 16.449], [-13.341, 3.227, 16.463], [-17.337, 6.281, 16.53], [-2.629, 3.305, 18.376], [-0.175, 4.364, 18.58], [-5.072, 2.294, 18.573], [-9.278, 4.909, 18.603], [-6.81, 6.001, 18.66], [-11.78, 3.874, 18.442], [-15.97, 6.453, 18.631], [-13.469, 7.511, 18.625], [-18.463, 5.429, 18.665], [-0.594, 1.866, 18.619], [-18.027, 7.882, 18.655], [-3.116, 0.824, 18.744], [-7.195, 3.512, 18.713], [-4.662, 4.762, 18.662], [-9.766, 2.442, 18.609], [-13.942, 5.04, 18.656], [-11.281, 6.348, 18.53], [-16.407, 3.956, 18.612], [-1.918, 1.558, 20.745], [0.6, 2.653, 20.745], [-3.545, 5.392, 20.745], [-8.582, 3.201, 20.745], [-6.063, 4.296, 20.745], [-10.209, 7.035, 20.745], [-15.246, 4.844, 20.745], [-12.727, 5.94, 20.745], [-16.873, 8.678, 20.745], [-1.472, 4.023, 20.745], [0.155, 0.189, 20.745], [-3.99, 2.927, 20.745], [-8.136, 5.666, 20.745], [-6.509, 1.832, 20.745], [-10.654, 4.57, 20.745], [-14.8, 7.309, 20.745], [-13.173, 3.475, 20.745], [-17.318, 6.213, 20.745], [-2.731, 3.475, 22.8], [-0.213, 4.57, 22.8], [-5.25, 2.38, 22.8], [-9.395, 5.118, 22.8], [-6.877, 6.213, 22.8], [-11.914, 4.023, 22.8], [-16.059, 6.761, 22.8], [-13.541, 7.856, 22.8], [-18.578, 5.666, 22.8], [-0.658, 2.106, 22.8], [-18.132, 8.13, 22.8], [-3.177, 1.01, 22.8], [-7.322, 3.749, 22.8], [-4.804, 4.844, 22.8], [-9.841, 2.654, 22.8], [-13.986, 5.392, 22.8], [-11.468, 6.487, 22.8], [-16.505, 4.296, 22.8]]}, "run_times": ["search of a film's placings with PET-MAD (144 atoms): 191 s on 16 vCPUs (AMD EPYC).", "r²SCAN+rVV10 relaxation of a slab, 5 runs (72 to 144 atoms): 138 to 2,571 s each on 16 vCPUs (Intel Xeon)."]}